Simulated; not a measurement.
{"formula": "AlN", "space_group": "F-43m", "property": "band gap's change with temperature", "method": {"name": "the non-adiabatic theory of Allen, Heine and Cardona, with r²SCAN's electrons and harmonic phonons from displaced atoms in a supercell, and a learned potential's thermal expansion", "program": "VASP 6.6.1, with our DFT code for the Born charges, the electronic permittivity and the expansion's effect on the gap; UPET 0.3.1 for the learned potentials; phonopy 4.13.0 to test the phonons; and our own scripts for the force constants, the longest polar waves, Fröhlich's estimate and the expansion", "known_error": "In our tests on tetrahedral group IV, III–V and II–VI semiconductors, 12 slopes near 300 K were typically 12% off measurement, mostly too gentle, and 15 zero-point shifts 40% off (most against the values in Miglio et al., arXiv:2011.12765), mostly too large in size, but other crystals may err far more: in LiH the method missed nearly all of the gap's measured fall from 0 to 300 K."}, "notes": ["Each shift, and each change of the cell, is from the static crystal, whose atoms are at rest. A band edge's shift is positive upward in energy. The edges' wave vectors are the ground state's, and a real or warm crystal may order its valleys otherwise. Excitons, spin–orbit coupling and the phonons' anharmonicity are left out.", "The thermal expansion is by the quasi-harmonic approximation to first order, in the learned potential PET-OMAD, on a structure that the potential relaxed and DFT didn't. Its strains are put on the cell that is given, and DFT gives their effect on the gap.", "Such potentials' expansions are typically 10 to 20% off measurement, and sometimes far more.", "The phonons were calculated in one supercell, of 54 atoms and with one wave vector for its electrons, and interpolated to a mesh of 36×36×36, with a correction for longer polar waves.", "A broadening of the levels by 20 meV leaves the polar phonons' part of the slope unsure by about 20%, and usually too steep.", "The interpolation has the atoms' dipoles but not their quadrupoles, which overstates the piezoelectric coupling to sound, and can steepen the gap's fall by a few hundredths of a meV/K.", "Fröhlich's binding, αħω, is what the field of the polar phonons alone would give a carrier at its band edge, and is only for comparison. Its mass is the square of the mean of √m over directions and over the edge's bands, a polar phonon's energy from the edge.", "The gap at 300 K is the ground state's gap plus the shift, so it has that gap's error.", "The remaining notes are on the crystal's structure and ground state.", "The gap in r²SCAN is typically 20 to 30% too narrow, by our tests."], "caution": "The crystal's structure or ground state is in some doubt; see the notes after the results.", "structure": {"cell": {"a": 4.37}, "sites": [["Al", "4a", 0, 0, 0], ["N", "4c", 0.25, 0.25, 0.25]], "relaxed_in": "r²SCAN", "starting_structure": "a calculated one from the Materials Cloud three-dimensional crystals database, as copied in the data set Massive Atomic Diversity"}, "values": {"slope_at_300_K_meV_per_K": -0.35, "zero_point_shift_meV": -360, "shift_at_300_K_meV": -413, "change_from_0_to_300_K_meV": -53, "band_gap_at_300_K_in_r²SCAN_eV": 3.53, "by_vibrations_at_a_fixed_lattice": {"slope_at_300_K_meV_per_K": -0.34, "zero_point_shift_meV": -353, "shift_at_300_K_meV": -405}, "by_thermal_expansion": {"slope_at_300_K_meV_per_K": -0.01, "zero_point_shift_meV": -7, "shift_at_300_K_meV": -8}, "valence_edge_at_a_fixed_lattice": {"at": "Γ", "slope_at_300_K_meV_per_K": 0.25, "zero_point_shift_meV": 237, "shift_at_300_K_meV": 276}, "conduction_edge_at_a_fixed_lattice": {"at": "X", "slope_at_300_K_meV_per_K": -0.1, "zero_point_shift_meV": -116, "shift_at_300_K_meV": -129}, "frohlich_coupling": {"hole": 1.8, "electron": 0.75}, "frohlich_binding_meV": {"hole": 208, "electron": 85}, "frohlich_mass_m_e": {"hole": 2.3, "electron": 0.38}, "mean_electronic_permittivity": 4.3, "mean_static_permittivity": 8.0, "mean_polar_phonon_meV": 113, "mean_phonon_meV": 66, "rms_displacement_along_one_axis_pm": {"N": {"0 K": 4.8, "300 K": 5.9}, "Al": {"0 K": 4.2, "300 K": 5.6}}, "volume_change_in_a_learned_potential_percent": {"0 K": 0.86, "300 K": 0.96}}, "measured": ["Measured: band gap 5.34 eV (zincblende).", "Measured: band gap 5.34 eV (zinc blende, indirect).", "Measured: electronic permittivity 4.2 (zinc blende).", "Measured on AlN (F-43m): static permittivity 8.07 (film, from the ellipsometric dielectric function)."], "ground_state": {"method": "r²SCAN", "program": "our DFT code", "energy_above_hull_meV_per_atom": 24, "band_gap_eV": 3.94, "magnetic_order": "none"}, "notes_on_the_results": {"notes": ["A second learned potential, PET-MAD, gives its own expansion, likewise of a structure that it relaxed, which moves the gap by −8 meV at 0 K and −9 meV at 300 K, with a slope of −0.009 meV/K.", "Halving that mesh moves the shifts at 0 and 300 K by 2 and 3 meV, and the slope by 0.01 meV/K.", "In VASP's runs for the vibrations, the gap between the wave vectors of the ground state's edges is 3.94 eV before any shift.", "The remaining notes are on the crystal's structure and ground state.", "The crystal lies 24 meV per atom above another structure of this formula, a measured one (COD 9008860) in space group P6_3mc."]}, "run_times": {"this_property": ["Our DFT code, r²SCAN single point, 8 runs (2 atoms): from 4 s to 5 s (both of those: 12×12×12 k-mesh) on 4 vCPUs (AMD EPYC), summing to 38 s.", "Our DFT code, r²SCAN DFPT permittivity and Born charges with their ground state (2 atoms, 432 k-points, further k-points of its own for the field's response): 3 s on 4 vCPUs (AMD EPYC).", "The learned potential PET-OMAD, relaxation, and quasi-harmonic phonons in supercells (2-atom unit cell): 19 s on 4 vCPUs (Intel Xeon).", "Our DFT code, r²SCAN single point with band energies, 7 runs (2 atoms, 432 k-points, bands at 51 k-points): 4 to 5 s each on 4 vCPUs (AMD EPYC), summing to 30 s.", "The learned potential PET-MAD, relaxation, and quasi-harmonic phonons in supercells (2-atom unit cell): 26 s on 4 vCPUs (Intel Xeon)."]}}